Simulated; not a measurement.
{"series": "Ru adatoms at steps of Os", "what_changes": "the step", "about": "These values are gathered from the members' own records, and the series may have further members that aren't given here. A pair of members is compared in the methods that have both. The methods disagree on it if two put it in opposite orders, each by more than any stated margin, and it's otherwise too close to tell if one is within that margin. Signs are counted likewise. A percentage is null where the mean size is within the margin. Agreement between methods doesn't show that they're right.", "quantities": [{"quantity": "barrier for hopping along the step's foot, in eV", "methods_and_checks": ["Plane-wave PAW in the DFT code. Sites and paths were searched on a learned potential that was corrected to each member's first method, and were converged in every semilocal one, while any hybrid's values are single points. The steps lie only four to six rows apart, and wider terraces weren't tried. That, the slab's thinness and its k-mesh can each move a small value by a large part of itself. A barrier for hopping is the highest saddle on the lowest route that was found from the adatom's lowest site to a copy of it, less that site's energy. Against 5 measured barriers along steps, r²SCAN+rVV10's median error is 35% (0.27 eV), and against 10 measured Ehrlich–Schwoebel barriers it is 0.15 eV (120% of their mean size), with 0.68 eV the worst. PBEsol's are 39% and 136%, and RPBE's 30% and 98%. Always guessing the median measured value would err by 18% and 0.05 eV (44%), so both miss our marks. It was noticed afterwards that one measured descent probably counts from a trap at the step's brink. Counted so, r²SCAN+rVV10's median error falls to 0.10 eV (85%), which still misses. Real steps have kinks, at which descent can be easier."], "members": [{"member": "a B step (with a triangular microfacet) of Os(0001)", "note": "Its own record lists a doubt.", "r²SCAN+rVV10": 0.701, "PBEsol": 0.706, "RPBE": 0.613}, {"member": "an A step (with a square microfacet) of Os(0001)", "r²SCAN+rVV10": 1.265, "PBEsol": 1.505, "RPBE": 1.323}], "agreement": {"margin": 0.02, "all methods": {"on_each_member's_sign": {"agree": 2, "disagree": 0}, "on_each_pair's_order": {"agree": 1, "disagree": 0}}, "PBEsol against r²SCAN+rVV10": {"on_each_member's_sign": {"agree": 2, "disagree": 0}, "on_each_pair's_order": {"agree": 1, "disagree": 0}, "mean_difference": 0.122, "mean_absolute_difference_as_percent_of_the_mean_size": 12.5, "mean_absolute_difference_in_changes_between_members_as_percent_of_their_mean_size": 41.7}, "RPBE against r²SCAN+rVV10": {"on_each_member's_sign": {"agree": 2, "disagree": 0}, "on_each_pair's_order": {"agree": 1, "disagree": 0}, "mean_difference": -0.015, "mean_absolute_difference_as_percent_of_the_mean_size": 7.4, "mean_absolute_difference_in_changes_between_members_as_percent_of_their_mean_size": 25.9}}}, {"quantity": "Ehrlich–Schwoebel barrier, by a hop, in eV", "methods_and_checks": ["Plane-wave PAW in the DFT code. Sites and paths were searched on a learned potential that was corrected to each member's first method, and were converged in every semilocal one, while any hybrid's values are single points. The steps lie only four to six rows apart, and wider terraces weren't tried. That, the slab's thinness and its k-mesh can each move a small value by a large part of itself. An Ehrlich–Schwoebel barrier is the descent's saddle less that of the terrace's hop. Against 5 measured barriers along steps, r²SCAN+rVV10's median error is 35% (0.27 eV), and against 10 measured Ehrlich–Schwoebel barriers it is 0.15 eV (120% of their mean size), with 0.68 eV the worst. PBEsol's are 39% and 136%, and RPBE's 30% and 98%. Always guessing the median measured value would err by 18% and 0.05 eV (44%), so both miss our marks. It was noticed afterwards that one measured descent probably counts from a trap at the step's brink. Counted so, r²SCAN+rVV10's median error falls to 0.10 eV (85%), which still misses. Real steps have kinks, at which descent can be easier."], "members": [{"member": "a B step (with a triangular microfacet) of Os(0001)", "note": "Its own record lists a doubt.", "r²SCAN+rVV10": -0.019, "PBEsol": -0.07, "RPBE": -0.21}, {"member": "an A step (with a square microfacet) of Os(0001)", "r²SCAN+rVV10": 0.085, "PBEsol": 0.033, "RPBE": -0.086}], "agreement": {"margin": 0.02, "all methods": {"on_each_member's_sign": {"agree": 0, "disagree": 1, "too_close_to_tell": 1}, "on_each_pair's_order": {"agree": 1, "disagree": 0}}, "PBEsol against r²SCAN+rVV10": {"on_each_member's_sign": {"agree": 1, "disagree": 0, "too_close_to_tell": 1}, "on_each_pair's_order": {"agree": 1, "disagree": 0}, "mean_difference": -0.0515, "mean_absolute_difference_as_percent_of_the_mean_size": 99.0, "mean_absolute_difference_in_changes_between_members_as_percent_of_their_mean_size": 1.0}, "RPBE against r²SCAN+rVV10": {"on_each_member's_sign": {"agree": 0, "disagree": 1, "too_close_to_tell": 1}, "on_each_pair's_order": {"agree": 1, "disagree": 0}, "mean_difference": -0.181, "mean_absolute_difference_as_percent_of_the_mean_size": 348.1, "mean_absolute_difference_in_changes_between_members_as_percent_of_their_mean_size": 19.2}}}, {"quantity": "energy at the step's foot, from the terrace, in eV", "methods_and_checks": ["Plane-wave PAW in the DFT code. Sites and paths were searched on a learned potential that was corrected to each member's first method, and were converged in every semilocal one, while any hybrid's values are single points. The steps lie only four to six rows apart, and wider terraces weren't tried. That, the slab's thinness and its k-mesh can each move a small value by a large part of itself. It is negative where the step's foot binds the adatom more strongly than the terrace does. It wasn't checked against measurements."], "members": [{"member": "a B step (with a triangular microfacet) of Os(0001)", "note": "Its own record lists a doubt.", "r²SCAN+rVV10": -0.73, "PBEsol": -0.735, "RPBE": -0.51}, {"member": "an A step (with a square microfacet) of Os(0001)", "r²SCAN+rVV10": -1.478, "PBEsol": -1.475, "RPBE": -1.24}], "agreement": {"margin": 0.02, "all methods": {"on_each_member's_sign": {"agree": 2, "disagree": 0}, "on_each_pair's_order": {"agree": 1, "disagree": 0}}, "PBEsol against r²SCAN+rVV10": {"on_each_member's_sign": {"agree": 2, "disagree": 0}, "on_each_pair's_order": {"agree": 1, "disagree": 0}, "mean_difference": -0.001, "mean_absolute_difference_as_percent_of_the_mean_size": 0.4, "mean_absolute_difference_in_changes_between_members_as_percent_of_their_mean_size": 1.1}, "RPBE against r²SCAN+rVV10": {"on_each_member's_sign": {"agree": 2, "disagree": 0}, "on_each_pair's_order": {"agree": 1, "disagree": 0}, "mean_difference": 0.229, "mean_absolute_difference_as_percent_of_the_mean_size": 20.7, "mean_absolute_difference_in_changes_between_members_as_percent_of_their_mean_size": 2.4}}}, {"quantity": "adsorption energy at the step's foot, in eV", "methods_and_checks": ["Plane-wave PAW in the DFT code. Sites and paths were searched on a learned potential that was corrected to each member's first method, and were converged in every semilocal one, while any hybrid's values are single points. The steps lie only four to six rows apart, and wider terraces weren't tried. That, the slab's thinness and its k-mesh can each move a small value by a large part of itself. An adsorption energy is from the clean slab and the free atom, and is negative where the atom binds. Against 26 measured adsorption energies of metal atoms, nearly all on metals, r²SCAN+rVV10's median error is 26% (0.53 eV; always guessing the measured median gives 15%), and it binds too strongly in 21. That misses our mark of 10%."], "members": [{"member": "a B step (with a triangular microfacet) of Os(0001)", "note": "Its own record lists a doubt.", "r²SCAN+rVV10": -6.149, "PBEsol": -7.107, "RPBE": -5.461}, {"member": "an A step (with a square microfacet) of Os(0001)", "r²SCAN+rVV10": -6.939, "PBEsol": -7.926, "RPBE": -6.256}], "agreement": {"margin": 0.02, "all methods": {"on_each_member's_sign": {"agree": 2, "disagree": 0}, "on_each_pair's_order": {"agree": 1, "disagree": 0}}, "PBEsol against r²SCAN+rVV10": {"on_each_member's_sign": {"agree": 2, "disagree": 0}, "on_each_pair's_order": {"agree": 1, "disagree": 0}, "mean_difference": -0.973, "mean_absolute_difference_as_percent_of_the_mean_size": 14.9, "mean_absolute_difference_in_changes_between_members_as_percent_of_their_mean_size": 3.7}, "RPBE against r²SCAN+rVV10": {"on_each_member's_sign": {"agree": 2, "disagree": 0}, "on_each_pair's_order": {"agree": 1, "disagree": 0}, "mean_difference": 0.685, "mean_absolute_difference_as_percent_of_the_mean_size": 10.5, "mean_absolute_difference_in_changes_between_members_as_percent_of_their_mean_size": 0.6}}}]}